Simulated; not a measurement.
{"formula": "Zr6CoRh", "space_group": "I4/mmm", "property": "electric field gradients and quadrupole couplings", "method": {"name": "r²SCAN", "program": "dft", "known_error": "In our tests on 74 crystals, none a known magnet or with a U, 83 quadrupole couplings lay typically 10% from the measured ones, but small ones can be far off, and in four salts with nearly degenerate d orbitals Fe's Mössbauer splittings were mostly 1.6 to 3 times too large."}, "notes": ["The gradients are for atoms at rest. Vzz is the tensor's principal value of largest size. A coupling is the size of eQVzz/h, for the isotope's tabulated quadrupole moment Q (Stone, IAEA, INDC(NDS)-0833, 2021). A site's number counts its element's sites in the structure's order.", "The gradients are those of the magnetic state, whose order, uneven filling of the orbitals or slight distortion can give a site a gradient or an asymmetry that the structure's symmetry forbids. Where it makes a site's atoms differ, the largest is given. An NQR line leaves out the hyperfine field of that order, which would split it.", "The remaining notes are on the crystal's structure and ground state.", "r²SCAN puts the magnetic metals Cr, Fe and Co too low in energy beside many of their compounds, so one that has been made can seem unstable, most of all where that element is among its competing phases.", "r²SCAN can give a metal moments that are too large, or that the real one lacks, and can choose the wrong order."], "caution": "Some of these results are doubtful; see the notes after them.", "structure": {"cell": {"a": 4.622, "c": 15.019}, "sites": [["Zr", "4e", 0, 0, 0.2488], ["Zr", "8g", 0, 0.5, 0.1079], ["Co", "2a", 0, 0, 0], ["Rh", "2b", 0, 0, 0.5]], "relaxed_in": "r²SCAN", "starting_structure": "a calculated one from the Alexandria database"}, "values": {"sites": {"Zr1": {"Vzz_1e21_V_per_m2": 3.33, "asymmetry": 0.0, "isotope": "91Zr", "quadrupole_coupling_size_MHz": 14.2, "highest_NQR_line_MHz": 4.25}, "Zr2": {"Vzz_1e21_V_per_m2": 2.05, "asymmetry": 0.6, "isotope": "91Zr", "quadrupole_coupling_size_MHz": 8.72, "highest_NQR_line_MHz": 2.47}, "Co": {"Vzz_1e21_V_per_m2": -3.32, "asymmetry": 0.0, "Vzz_axis": "along c", "isotope": "59Co", "quadrupole_coupling_size_MHz": 33.7, "highest_NQR_line_MHz": 7.23}, "Rh": {"Vzz_1e21_V_per_m2": 1.75, "asymmetry": 0.0}}}, "ground_state": {"method": "r²SCAN", "program": "dft", "energy_above_hull_meV_per_atom": 29, "magnetic_order": "ferromagnetic", "kind_of_order_is_decided_in_this_method": false}, "notes_on_the_results": {"notes": ["By Löwdin's projections, Co's d orbitals hold 7.76 electrons, and dxy + dx²−y² − (dxz + dyz)/2 − dz² is −0.03, with z along the axis of Vzz. These counts move charge from anions to cations, so they compare only between sites with like neighbours, and to about 0.03 electron. A positive imbalance makes Vzz more positive, but uneven p orbitals, which aren't counted, often outweigh it.", "At Zr1, Zr2 and Rh, a coarser mesh of k-points may change the gradient by up to a quarter, or by 0.04 × 10²¹ V/m² where it is small.", "The remaining notes are on the crystal's structure and ground state.", "The magnetic order is undecided, since the lowest states are too close to rank with confidence."]}, "run_times": {"this_property": ["r²SCAN single point with electric field gradients, 2 runs (8 atoms, spin-polarised): 35 s (1,200 k-points) and 37 s (2,700 k-points) on 16 vCPUs (AMD EPYC).", "r²SCAN single point (8 atoms, 576 k-points, spin-polarised): 66 s on 4 vCPUs (AMD EPYC).", "Together these used 24 vCPU-minutes."]}}